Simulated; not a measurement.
{"conductor": "Ir (fcc)", "space_group": "Fm-3m (225)", "shape": "a free-standing (111) film", "atoms_in_the_bare_cut's_repeat": "Ir3", "nominal_thickness_nm_at_r²SCAN's_lattice": 0.67, "series": ["The (111) films of Ir (fcc)", "Conductors' bare films of about 0.7 nm in thickness"], "about": "The ballistic conductance counts the channels that are open along the current, with the atoms at rest. It's the most that this perfect periodic structure could pass, with ideal contacts, and isn't a resistivity: a real line conducts far less once it's longer than a mean free path, and roughness can scatter its surface's states most.", "method": "Plane-wave PAW DFT in VASP, in r²SCAN, PBEsol, RPBE and PBEsol+SOC, at 450 eV, with the datasets Ir, about 15 Å of vacuum and no dipole correction. The structure is r²SCAN's, and in PBEsol and RPBE it's scaled evenly to that method's own bulk volume, without being relaxed again. PBEsol+SOC adds spin–orbit coupling to PBEsol's converged potential, without further self-consistency. The self-consistent run, which gives the work function, has a Gaussian smearing of 0.06 eV, and k-points that span 60 Å or more. In its fixed potential we took the bands and their slopes at 1062 k-points in r²SCAN, on a mesh that is 3 times as fine near the Fermi level. Our own script then continued each level linearly across its cell of that mesh, found the chemical potential at 300 K, and averaged the number of open channels over the electrons' energies. The bulk's values are calculated likewise, along the same direction. The nominal thickness is that of a layer that holds the conductor's atoms at the bulk's mean volume for an atom. The excess energy is at 0 K, over as much of the bulk crystal as its atoms make. 1 fΩ m² is 10⁻¹⁵ Ω m², and one quantum is 77.5 µS.", "structure_found_by": "It's a flat cut through the crystal. It keeps r²SCAN's bulk lattice along its plane, in the shortest repeat. PBEsol relaxed all its atoms, both as cut and from a shaken start with no symmetry. The shaken one ended no lower, to within 4 meV, so r²SCAN then relaxed the other. Longer repeats and other packings weren't searched, so it needn't be the lowest form, and a real film might reconstruct or break up. r²SCAN's relaxation has 0.1 eV of smearing, and k-points that span 40 Å or more. With those it also tried a start with parallel moments and one with mixed signs. No moment of 0.1 μB stayed that lowers the cell by 3 meV, so the final runs start with no spin.", "tests": "Our sums gave free electrons' exact conductance within 1% in one, two and three dimensions, but they can miscount at a node or a small gap, usually upwards, unless the mesh there is very fine. Several metals' bulk conductances are within about 1% of those that a second code, our DFT code, gave by another method, and CoSi's and CuAl2's within 3%. A finer mesh moved most tested bulks' by at most about 1%. In seven films, of Cu, Ru, Mo, NiAl, MoP, CoSi and NbAs, a cutoff of 600 eV, 5 Å more vacuum, denser k-points or a finer mesh for the bands moved r²SCAN's conductance by at most 1.1%, its excess energy by 0.4% and its work function by 0.03 eV (0.7%). ", "lab_check": "The conductance hasn't been checked against measurements. The work functions missed our check, on 24 clean faces of ten elements, in films of 1.5 nm or more, against Derry, Kern and Worth's recommended values (as arXiv:1902.07811 quotes them). On average r²SCAN's were 0.28 eV (5.9%) off, PBEsol's 0.20 eV (4.2%) and RPBE's 0.41 eV (8.7%), mostly too low, where our mark was 5%. Their changes between faces were 38 to 43% off, against a mark of 35%, though about 89% had the right sign.", "results": {"r²SCAN": {"ballistic_conductance_along": {"[10-1]": {"in_quanta_of_2e2_over_h_per_nm_of_width": 18.5, "per_area_of_the_cross_section_per_fOhm_m2": 2.15, "the_bulk's_per_fOhm_m2": 2.01, "over_the_bulk's": 1.07, "quanta_with_the_chemical_potential_shifted_by_eV": {"-0.2": 18.4, "-0.1": 18.3, "+0.1": 17.9, "+0.2": 17.0}, "conductivity_over_the_bulk's_if_all_states_had_one_lifetime": 0.831}, "[1-21]": {"in_quanta_of_2e2_over_h_per_nm_of_width": 18.0, "per_area_of_the_cross_section_per_fOhm_m2": 2.08, "the_bulk's_per_fOhm_m2": 1.99, "over_the_bulk's": 1.05, "quanta_with_the_chemical_potential_shifted_by_eV": {"-0.2": 17.7, "-0.1": 17.7, "+0.1": 17.4, "+0.2": 16.5}, "conductivity_over_the_bulk's_if_all_states_had_one_lifetime": 0.831}}, "density_of_states_at_the_chemical_potential_per_eV_and_atom_of_the_conductor": 1.2, "the_bulk's_density_of_states": 0.876, "work_function_eV": 5.41, "excess_energy_eV_per_atom": 0.672, "excess_energy_per_nominal_surface_J_m2": 2.51}, "PBEsol": {"lengths_scaled_by": 0.9951, "ballistic_conductance_along": {"[10-1]": {"in_quanta_of_2e2_over_h_per_nm_of_width": 18.8, "per_area_of_the_cross_section_per_fOhm_m2": 2.19, "the_bulk's_per_fOhm_m2": 2.04, "over_the_bulk's": 1.07, "quanta_with_the_chemical_potential_shifted_by_eV": {"-0.2": 18.6, "-0.1": 18.7, "+0.1": 17.7, "+0.2": 17.1}, "conductivity_over_the_bulk's_if_all_states_had_one_lifetime": 0.817}, "[1-21]": {"in_quanta_of_2e2_over_h_per_nm_of_width": 18.2, "per_area_of_the_cross_section_per_fOhm_m2": 2.12, "the_bulk's_per_fOhm_m2": 2.02, "over_the_bulk's": 1.05, "quanta_with_the_chemical_potential_shifted_by_eV": {"-0.2": 17.8, "-0.1": 18.0, "+0.1": 17.2, "+0.2": 16.6}, "conductivity_over_the_bulk's_if_all_states_had_one_lifetime": 0.817}}, "density_of_states_at_the_chemical_potential_per_eV_and_atom_of_the_conductor": 1.29, "the_bulk's_density_of_states": 0.895, "work_function_eV": 5.51, "excess_energy_eV_per_atom": 0.713, "excess_energy_per_nominal_surface_J_m2": 2.69}, "RPBE": {"lengths_scaled_by": 1.0091, "ballistic_conductance_along": {"[10-1]": {"in_quanta_of_2e2_over_h_per_nm_of_width": 18.4, "per_area_of_the_cross_section_per_fOhm_m2": 2.12, "the_bulk's_per_fOhm_m2": 1.99, "over_the_bulk's": 1.06, "quanta_with_the_chemical_potential_shifted_by_eV": {"-0.2": 18.5, "-0.1": 18.3, "+0.1": 17.5, "+0.2": 17.1}, "conductivity_over_the_bulk's_if_all_states_had_one_lifetime": 0.812}, "[1-21]": {"in_quanta_of_2e2_over_h_per_nm_of_width": 17.9, "per_area_of_the_cross_section_per_fOhm_m2": 2.06, "the_bulk's_per_fOhm_m2": 1.98, "over_the_bulk's": 1.04, "quanta_with_the_chemical_potential_shifted_by_eV": {"-0.2": 17.8, "-0.1": 17.7, "+0.1": 17.0, "+0.2": 16.6}, "conductivity_over_the_bulk's_if_all_states_had_one_lifetime": 0.812}}, "density_of_states_at_the_chemical_potential_per_eV_and_atom_of_the_conductor": 1.37, "the_bulk's_density_of_states": 0.967, "work_function_eV": 5.23, "excess_energy_eV_per_atom": 0.57, "excess_energy_per_nominal_surface_J_m2": 2.09}, "PBEsol+SOC": {"lengths_scaled_by": 0.9951, "ballistic_conductance_along": {"[10-1]": {"in_quanta_of_2e2_over_h_per_nm_of_width": 17.3, "per_area_of_the_cross_section_per_fOhm_m2": 2.02, "the_bulk's_per_fOhm_m2": 1.94, "over_the_bulk's": 1.04, "quanta_with_the_chemical_potential_shifted_by_eV": {"-0.2": 17.3, "-0.1": 17.6, "+0.1": 16.1, "+0.2": 14.3}, "conductivity_over_the_bulk's_if_all_states_had_one_lifetime": 0.695}, "[1-21]": {"in_quanta_of_2e2_over_h_per_nm_of_width": 16.9, "per_area_of_the_cross_section_per_fOhm_m2": 1.97, "the_bulk's_per_fOhm_m2": 1.92, "over_the_bulk's": 1.03, "quanta_with_the_chemical_potential_shifted_by_eV": {"-0.2": 16.7, "-0.1": 17.1, "+0.1": 15.8, "+0.2": 14.1}, "conductivity_over_the_bulk's_if_all_states_had_one_lifetime": 0.695}}, "density_of_states_at_the_chemical_potential_per_eV_and_atom_of_the_conductor": 1.4, "the_bulk's_density_of_states": 0.91}}, "agreement_on_the_conductance_per_area": {"[10-1]": {"range_across_methods_as_percent_of_their_mean": 8, "it_is": "above the bulk's in every method"}, "[1-21]": {"range_across_methods_as_percent_of_their_mean": 7, "it_is": "within 3% of the bulk's in at least one method"}}, "inside_the_film": {"about": "In r²SCAN. The shares of the conductance along [10-1] weigh each state by its projections on the atoms' spheres, which favour d orbitals.", "layers": 3, "spacings_of_the_top_layers_in_the_bulk_and_here_A": [[2.224, 2.158], [2.224, 2.158]], "percent_of_the_conductance_by_layer_from_the_top": [["Ir", 34.2], ["Ir", 31.6], ["Ir", 34.2]]}, "structure_in_r²SCAN": {"repeat_A": [[2.724, 0.0, 0.0], [1.362, 2.3591, 0.0]], "currents'_directions": {"[10-1]": [1.0, 0.0, 0.0], "[1-21]": [0.0, -1.0, 0.0]}, "atoms_A": [["Ir", 2.724, 1.573, 7.542], ["Ir", 1.362, 0.786, 9.7], ["Ir", 0.0, 0.0, 11.858]]}, "run_times": ["r²SCAN relaxation of a bulk crystal, in VASP, 2 runs (1 atoms): 13 to 29 s each on 16 vCPUs (AMD EPYC).", "r²SCAN bands of a bulk crystal, in VASP (1 atoms): 200 s on 16 vCPUs (AMD EPYC).", "PBEsol relaxation of a bulk crystal, in VASP, 2 runs (1 atoms): 6 to 26 s each on 16 vCPUs (AMD EPYC).", "PBEsol bands of a bulk crystal, in VASP (1 atoms): 95 s on 16 vCPUs (AMD EPYC).", "RPBE relaxation of a bulk crystal, in VASP, 2 runs (1 atoms): 7 to 15 s each on 16 vCPUs (AMD EPYC).", "RPBE bands of a bulk crystal, in VASP (1 atoms): 379 s on 16 vCPUs (AMD EPYC).", "PBEsol bands with spin–orbit coupling of a bulk crystal, in VASP (1 atoms): 740 s on 16 vCPUs (AMD EPYC).", "PBEsol relaxation of a film, in VASP, 2 runs (3 atoms): 29 to 108 s each on 16 vCPUs (AMD EPYC).", "r²SCAN relaxation of a film, in VASP (3 atoms): 61 s on 16 vCPUs (Intel Xeon).", "r²SCAN single point of a film, in VASP, 2 runs (3 atoms): 64 to 88 s each on 16 vCPUs (AMD EPYC).", "r²SCAN bands of a film, in VASP (3 atoms): 669 s on 16 vCPUs (AMD EPYC).", "r²SCAN single point of a bulk crystal, in VASP (1 atoms): 42 s on 16 vCPUs (AMD EPYC).", "PBEsol bands of a film, in VASP (3 atoms): 280 s on 16 vCPUs (AMD EPYC).", "PBEsol single point of a bulk crystal, in VASP (1 atoms): 28 s on 16 vCPUs (Intel Xeon).", "RPBE bands of a film, in VASP (3 atoms): 329 s on 16 vCPUs (AMD EPYC).", "RPBE single point of a bulk crystal, in VASP (1 atoms): 20 s on 16 vCPUs (Intel Xeon).", "PBEsol bands with spin–orbit coupling of a film, in VASP (3 atoms): 910 s on 16 vCPUs (AMD EPYC)."]}